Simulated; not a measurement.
{"formula": "Hf4GeC2As", "space_group": "P-6m2", "property": "plasma frequency and Fermi velocity", "method": {"name": "r²SCAN", "program": "The DFT code and BoltzTraP2 26.3.1", "known_error": "In our tests on 28 metals, its plasma frequencies missed the measured ones by 13% in the median and were mostly too high, most of all in the magnets Fe and FeSn, at 1.7 and 2.6 times the measured."}, "notes": ["BoltzTraP2 interpolated the bands from 120 irreducible k-points. The sums over the Fermi surface are at 300 K, without spin–orbit coupling. The plasma frequency is Drude's, unscreened. All electrons are taken to have one mean free path λ, which isn't calculated. Correlations that make electrons heavier are left out."], "structure": {"cell": {"a": 3.37, "c": 12.878}, "sites": [["Hf", "2g", 0, 0, 0.3538], ["Hf", "2h", "1/3", "2/3", 0.1618], ["Ge", "1a", 0, 0, 0], ["C", "2i", "2/3", "1/3", 0.2572], ["As", "1d", "1/3", "2/3", 0.5]], "relaxed_in": "r²SCAN", "starting_structure": "a calculated one from the Open Quantum Materials Database"}, "values": {"plasma_frequency_eV": 3.59, "rms_fermi_velocity_1e5_m_per_s": 5.22, "resistivity_times_mean_free_path_1e-16_ohm_m2": 21.0, "lowest_plasma_frequency_eV": 2.16, "highest_plasma_frequency_eV": 4.12, "resistivity_times_mean_free_path_along_best_axis_1e-16_ohm_m2": 16.3, "resistivity_times_mean_free_path_along_worst_axis_1e-16_ohm_m2": 48.7}, "ground_state": {"method": "r²SCAN", "program": "dft", "energy_above_hull_meV_per_atom": 38, "magnetic_order": "none"}, "notes_on_the_results": {"notes": ["The plasma frequency is 4.12 eV in the ab plane and 2.16 along c, with a root mean square of 3.59. On their own k-mesh, these sums have 0.29 states per eV and atom at the Fermi level.", "The resistivity times λ is 16.3 × 10⁻¹⁶ Ω m² in the ab plane and 48.7 along c, with a harmonic mean of 21.0."]}, "run_times": {"this_property": ["r²SCAN single point with band energies, 2 runs (8 atoms, 432 k-points): 24 s (bands at 72 k-points) and 29 s (bands at 120 k-points) on 4 vCPUs (AMD EPYC).", "r²SCAN single point with band energies (8 atoms, 432 k-points, bands at 320 k-points): 21 s on 16 vCPUs (AMD EPYC).", "BoltzTraP2, band interpolation and Boltzmann transport, 2 runs (8 atoms, 7 bands): 7 s (120 irreducible k-points) and 8 s (72 irreducible k-points) on 4 vCPUs (AMD EPYC).", "Together these used 10 vCPU-minutes."]}}